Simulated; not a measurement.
{"formula": "ZnTe", "space_group": "F-43m", "property": "a dopant's or impurity's charge states, levels and formation energy", "of": {"defect": "Na on Zn's site"}, "series": ["Guests on Zn's site in ZnTe (F-43m)", "Na on Zn's site in different crystals"], "results": {"r²SCAN+rVV10": {"method": {"name": "r²SCAN+rVV10 supercell at one k-point, searched from several starting structures in PBEsol, corrected for its size, and set against HSE06's band edges, with the energies of the states that are stable or nearly so from a larger supercell of 128 atoms", "program": "VASP 6.6.1 for the supercells and the alignment of the band edges, and our DFT code for the host's permittivities, gap in HSE06 and competing phases, with our own scripts for the search, the relaxations and the size correction", "known_error": "As it's run here, 23 levels of single acceptors were 0.20 eV from measured ones on average, or 48% of their mean depth, and mostly too deep. It gave no value for 1 more, which may be the harder ones. The tests of the method as it's run here weren't blind: the calculation, and our rules for which values count, were refined after results on those cases had been seen, though nothing was fitted to them. With earlier builds and no larger supercell, a blind test missed our pass mark on 15 acceptors, whose depths were 0.20 eV from measured ones on average (75% of the mean depth), and mostly too large. Formation energies were checked only for 8 interstitial 3d metals in Si, and were 0.43 eV (16%) from measured ones on average, and mostly too low.", "formation_energies": "They are VASP's, all raised by 0.03 eV, which is our DFT code's difference from it on single points at a charge of −1, each with its own elements. That is because VASP's PAW files here are lighter."}, "values": {"host_band_gap_in_HSE06_eV": 2.32, "stable_charges": [0, -1], "transition_levels": [{"charges": "0/-1", "rests_on": "a hydrogen-like model with r²SCAN's band mass", "above_valence_band_eV": 0.07, "below_conduction_band_eV": 2.25, "kind": "shallow acceptor"}], "formation_energy_with_fermi_level_at_valence_band_top_eV": {"0": 1.59, "-1": 1.66}, "formation_energy_with_fermi_level_in_mid_gap_eV": 0.5, "growth_for_these_energies": {"favours_the_defect": "most", "chemical_potentials_from_elements_at_0_K_eV": {"Na": -1.62, "Zn": -0.99}, "in_equilibrium_with": ["solid NaTe₃ from the Materials Project", "solid Na₆ZnTe₄ (structure by analogy)"]}}, "bader_charges": {"method": "Bader's partition of r²SCAN+rVV10's density in our DFT code, on VASP's structures and spins, in units of e. They are usually much smaller than formal charges.", "by_the_cell's_charge": {"−1": {"guest": 0.79, "atom_that_it_replaces": 0.6, "nearest_neighbours": [{"element": "Te", "count": 4, "mean_charge": -0.75, "in_the_perfect_crystal": -0.6}]}}}, "second_code": {"method": "Our DFT code repeated the stable states in r²SCAN+rVV10 as single points on VASP's structures and spins, with its own PAW files and its own energies of the elements. It then searched each for a lower electronic state, with the spin free and the atoms held. The structures, the band edges, any change in a larger supercell and any hydrogen-like estimate are taken from the first calculation, so those aren't checked.", "formation_energy_from_the_elements_in_mid_gap": {"VASP_eV": -0.16, "dft_eV": -0.13, "difference_as_percent": 19.6}, "search_by_charge": {"−1": "It found no state more than 0.05 eV lower."}}}, "HSE06": {"method": {"name": "HSE06 supercell at one k-point, with the atoms relaxed from where r²SCAN+rVV10 left them after a search in PBEsol, and corrected for its size, with r²SCAN+rVV10's changes of energy in a larger supercell of 128 atoms", "program": "Our DFT code, after the semilocal runs in VASP 6.6.1, with our own scripts for the search, the relaxations and the size correction", "known_error": "As it's run here, 22 levels of single acceptors were 0.12 eV from measured ones on average, or 29% of their mean depth. It gave no value for 2 more, which may be the harder ones. The tests of the method as it's run here weren't blind: the calculation, and our rules for which values count, were refined after results on those cases had been seen, though nothing was fitted to them."}, "values": {"host_band_gap_eV": 2.32, "stable_charges": [0, -1], "transition_levels": [{"charges": "0/-1", "above_valence_band_eV": 0.25, "below_conduction_band_eV": 2.08, "doubt": "Its hole may be widely spread, which in so small a cell makes it too deep"}]}}, "DD-RSH-CAM": {"method": {"name": "DD-RSH-CAM supercell at one k-point, with the atoms relaxed from where r²SCAN+rVV10 left them after a search in PBEsol, and corrected for its size, with r²SCAN+rVV10's changes of energy in a larger supercell of 128 atoms", "program": "Our DFT code, after the semilocal runs in VASP 6.6.1, with our own scripts for the search, the relaxations and the size correction", "known_error": "As it's run here, 20 levels of single acceptors were 0.53 eV from measured ones on average, or 122% of their mean depth, and mostly too deep. We count that as a miss. It gave no value for 4 more, which may be the harder ones. The tests of the method as it's run here weren't blind: the calculation, and our rules for which values count, were refined after results on those cases had been seen, though nothing was fitted to them."}, "values": {"stable_charges": null, "transition_levels": null}}}, "agreement": "The functionals r²SCAN+rVV10 and HSE06 agree that this defect can turn negative (an acceptor level), and that it is stable at a charge of 0 and −1. A level counts here however deep it is, and needn't dope the crystal. The defect has no settled list of charges in DD-RSH-CAM. The one level that can be compared is (0/−1): r²SCAN+rVV10 and HSE06 put it 3% and 11% of the way up their gaps, and differ by 8% of the gap. In r²SCAN+rVV10 it is taken as shallow, with a hydrogen-like model's depth. Levels that aren't settled in DD-RSH-CAM are left out of this comparison, and may differ more. These results aren't independent: the hybrids start from r²SCAN+rVV10's structures and spins, or from each other's, and try no other charge, and r²SCAN+rVV10 takes HSE06's band edges.", "formation_energy_from_the_elements_in_mid_gap": {"about": "The guest comes from its element at 0 K, and any atom that it replaces returns to its own, so no compound limits their chemical potentials. The Fermi level is in the middle of HSE06's gap, and each method has its own lowest charge there. The elements have r²SCAN's structures and magnetic orders in each method, but for weak moments and moves worth under 0.05 eV, and any change that r²SCAN found in a larger supercell is added in each. Unless it's noted otherwise, the r²SCAN and rev-vdW-DF2 values are VASP's, shifted by our DFT code's difference from it on single points in r²SCAN. The HSE06 value comes from the same code and supercells as its levels, with no dispersion forces. The rev-vdW-DF2 value comes from single points in VASP on r²SCAN's structures and spins, at each charge within 0.5 eV of the lowest in r²SCAN. HSE06's and rev-vdW-DF2's formation energies haven't been checked against measurements.", "r²SCAN+rVV10": {"program": "VASP, shifted towards our DFT code", "charge": -1, "energy_eV": -0.13}, "HSE06": {"program": "our DFT code", "charge": -1, "energy_eV": 0.19, "by_charge_with_fermi_level_at_valence_band_top_eV": {"0": 1.11, "−1": 1.35}}, "rev-vdW-DF2": {"program": "VASP, shifted towards our DFT code", "charge": -1, "energy_eV": 0.07}, "agreement": {"on_the_sign": "they disagree", "spread_eV": 0.32, "spread_as_percent_of_the_mean_size": 246}}, "explaining_quantities": {"about": "These are for the first supercell, and the charges that came out stable, except those whose energy is only an estimate. Each functional relaxes from the last one's structure, and stops once it's predicted to gain under 8 meV more (16 in r²SCAN, after its first step), so distances may be a few hundredths of an Å off its own minimum, or still the last one's. One k-point can split bonds that should be equal, by as much as 6% for a soft centre in a narrow gap, and so a splitting of that size doesn't show a real distortion. A guest's move off its site may be false too. Orbitals are Kohn–Sham ones at the supercell's one k-point, which misses the band edges, and count from that functional's own valence-band top with no correction for the cell's charge, so they aren't transition levels. The nearest atoms needn't all be bonded.", "host_band_edges_on_r²SCAN+rVV10's_structure_with_the_mean_potentials_aligned": {"r²SCAN+rVV10": {"valence_band_top_eV": 0.0, "conduction_band_bottom_eV": 1.84}, "HSE06": {"valence_band_top_eV": -0.28, "conduction_band_bottom_eV": 2.05}}, "host_static_permittivity_in_r²SCAN_principal_values": [10.3, 10.3, 10.3], "r²SCAN+rVV10": {"moments_and_shares": "within VASP's atomic spheres", "nearest_atoms_of_the_replaced_atom_Å": {"Te": [2.63, 2.63, 2.64, 2.64]}, "by_charge": {"-1": {"no_atom_moved_in_this_functional": true, "nearest_atoms_Å": {"Te": [2.8, 2.8, 2.81, 2.81]}, "guest_off_its_site_Å": 0.04, "largest_move_of_a_host_atom_Å": 0.19, "the_cell's_moment_μB": 0, "highest_filled_orbital": {"eV": 0.05, "percent_on_the_guest": 0}, "lowest_empty_orbital": {"eV": 2.6, "percent_on_the_guest": 0}}}}, "HSE06": {"moments_and_shares": "Hirshfeld's and Voronoi's, in our DFT code", "nearest_atoms_of_the_replaced_atom_Å": {"Te": [2.63, 2.63, 2.64, 2.64]}, "by_charge": {"0": {"nearest_atoms_Å": {"Te": [2.82, 2.82, 2.83, 2.83]}, "guest_off_its_site_Å": 0.21, "largest_move_of_a_host_atom_Å": 0.3, "the_cell's_moment_μB": 1, "moment_on_the_guest_μB": 0.02, "highest_filled_orbital": {"eV": -0.06, "percent_on_the_guest": 1}, "lowest_empty_orbital": {"eV": 0.26, "percent_on_the_guest": 3}}, "-1": {"no_atom_moved_in_this_functional": true, "nearest_atoms_Å": {"Te": [2.8, 2.8, 2.81, 2.81]}, "guest_off_its_site_Å": 0.04, "largest_move_of_a_host_atom_Å": 0.19, "the_cell's_moment_μB": 0, "highest_filled_orbital": {"eV": 0.01, "percent_on_the_guest": 2}, "lowest_empty_orbital": {"eV": 3.15, "percent_on_the_guest": 0}}}}, "DD-RSH-CAM": {"moments_and_shares": "Hirshfeld's and Voronoi's, in our DFT code", "nearest_atoms_of_the_replaced_atom_Å": {"Te": [2.63, 2.63, 2.64, 2.64]}, "by_charge": {"0": {"is_settled": false, "nearest_atoms_Å": {"Te": [2.79, 2.79, 2.8, 2.8]}, "guest_off_its_site_Å": 0.22, "largest_move_of_a_host_atom_Å": 0.29, "the_cell's_moment_μB": 1, "moment_on_the_guest_μB": 0.02, "highest_filled_orbital": {"eV": -0.07, "percent_on_the_guest": 1}, "lowest_empty_orbital": {"eV": 0.52, "percent_on_the_guest": 4}}, "-1": {"is_settled": false, "nearest_atoms_Å": {"Te": [2.76, 2.76, 2.76, 2.77]}, "guest_off_its_site_Å": 0.05, "largest_move_of_a_host_atom_Å": 0.15, "the_cell's_moment_μB": 0, "highest_filled_orbital": {"eV": 0.0, "percent_on_the_guest": 2}, "lowest_empty_orbital": {"eV": 3.54, "percent_on_the_guest": 0}}}}}, "structure": {"host": {"relaxed_in": "r²SCAN+rVV10", "relaxed_by": "our DFT code", "cell": {"a": 6.081}, "sites": [["Zn", "4a", 0, 0, 0], ["Te", "4c", 0.25, 0.25, 0.25]], "starting_structure": "a measured one from the Crystallography Open Database"}, "defect_in_r²SCAN+rVV10": {"supercell_vectors_Å": [[9.122, 0.0, -9.122], [0.0, 9.122, -9.122], [9.122, 9.122, 0.0]], "the_16_nearest_atoms_from_the_guest_by_charge_Å": {"-1": [["Te", 1.64, -1.59, -1.62], ["Te", -1.63, -1.59, 1.64], ["Te", -1.61, 1.65, -1.61], ["Te", 1.61, 1.65, 1.61], ["Zn", -3.05, -3.01, 0.03], ["Zn", 0.04, -3.02, -3.05], ["Zn", 3.06, -3.01, -0.01], ["Zn", -0.02, -3.01, 3.07], ["Zn", -3.04, 0.06, -3.04], ["Zn", 3.05, 0.07, 3.05], ["Zn", 3.06, 0.02, -3.05], ["Zn", -3.05, 0.02, 3.06], ["Zn", -0.02, 3.09, -3.04], ["Zn", 0.02, 3.09, 3.05], ["Zn", -3.04, 3.09, -0.02], ["Zn", 3.05, 3.09, 0.03]]}}}, "notes": {"on all the methods": ["Charges from +1 to −1 were calculated, in a supercell of 54 atoms whose images lie 12.9 Å apart. There, at one mean-value k-point, away from Γ, VASP relaxed twelve defect structures with PBEsol, and then, with r²SCAN+rVV10, the best at each charge that the defect held. A relaxation stops, often at its first step in the second functional, once it is predicted to gain under 4 meV more in the first or 8 meV in the second (16 after its first step), and that gain is counted. One that runs out of steps may have up to 50 meV left. The size correction (after Kumagai and Oba) uses a static permittivity of 10.3. Of the structures in PBEsol, 4 began from random distortions, at a charge of −1. Where PBEsol left other forms near the best there, the lowest few were relaxed in r²SCAN+rVV10 too. That stage found no clearly lower state that is counted.", "Every value leaves out spin–orbit coupling, which in r²SCAN+rVV10 narrows the host's gap by 0.27 eV (15%).", "The host was relaxed with its symmetry kept. On a coarser k-mesh that both codes took, VASP's gap with the supercell's PAW files differs from our DFT code's in HSE06 by −0.140 eV (−6.0%), and in DD-RSH-CAM by −0.109 eV (−3.9%). The conduction-band bottom is set by our DFT code's gap, so depths below it from VASP's cells would change by as much against VASP's own.", "DD-RSH-CAM's share of exact exchange comes from the electronic permittivity in r²SCAN, and wasn't made self-consistent. Fitted to the screening in the random-phase approximation on r²SCAN's bands, its inverse range is 1.19 Å⁻¹.", "The search can still miss a lower structure. In 91 settled defects of a random sample, twelve further random starting structures at each charge that they held lowered the least energy at some Fermi level by over 0.1 eV in 11, in r²SCAN's first supercell. The median of those falls was 0.4 eV (17% of the gap), and the largest 1.9 eV. Counting unstable charges too, 27 of 424 states fell by over 0.1 eV. This record's values include no such further random structures.", "To scale any error here, 0.1 eV is 4.3% of this crystal's gap in HSE06. The tests and other runs of ours that the methods' notes cite mostly used earlier builds of the programs."], "on r²SCAN+rVV10": ["Aligned by the mean electrostatic potential, HSE06's valence-band top lies 0.28 eV below r²SCAN+rVV10's, and its conduction-band bottom 0.21 eV above r²SCAN+rVV10's, whose gap is 1.84 eV with the supercell's settings. Unless it is said below, a deep level stays put while those edges move, so its depth changes by that edge's shift.", "With r²SCAN+rVV10, VASP also relaxed the states that are stable or nearly so in a larger supercell, of 128 atoms whose images lie 17.2 Å apart, and corrected them likewise. That changed their energies by −0.08 eV at −1. The results include those changes, while the structures are the first cell's. Any other charge takes the change of the nearest one that was repeated. Counting from the valence-band top, the first cell alone gave (0/−1) shallow, about 0.075 eV from the valence-band top by a hydrogen-like model.", "The level (0/−1) is shallow: no deeper state of its hole was found by a search that began in PBEsol, and a hydrogen-like model with a calculated band mass of 0.59 free-electron masses binds it by roughly 0.075 eV.", "At a charge of −1, it has 4 Te at 2.81 Å, where Zn had 4 Te at 2.63 Å.", "With the Fermi level less than 0.66 eV below the conduction-band bottom its energy is below zero, so it would form until it had pushed the Fermi level back.", "The chemical potentials rest on energies at 0 K in r²SCAN+rVV10, by our DFT code, of the elements, the host and any competing phases, each relaxed within its symmetry and searched for lower magnetic states in small cells. Those phases were picked from lists of known and predicted crystals by earlier calculations and learned potentials' estimates, so one may have been missed. Unmeasured cells that seem to be only the host with a little of the guest weren't counted.", "The potentials depend on a compound of which our lists have no measured structure. If it isn't really so stable, the defect would usually cost less.", "Only the nearest neighbours are listed, so longer bonds may be left out."], "on HSE06": ["Our DFT code then relaxed the perfect cell and two of the defect's structures in HSE06, on the same lattice but without dispersion forces. The perfect cell's atoms hardly moved. The valence-band top is the perfect cell's highest level, moved by HSE06's step from its k-point to the true top, and the gap of 2.3 eV is HSE06's by our DFT code.", "A carrier is widely spread in the hybrid. In so small a cell such a hole's exchange with itself and the size correction tend to make its level too deep, and it may really be shallow.", "At each structure's end our DFT code searched for a lower electronic state, with the net spin free. The atoms were held in that search, so it can miss a state that is lower only once they have moved. For the states that count it found none more than 0.03 eV lower.", "With r²SCAN+rVV10, VASP also relaxed the states that are stable or nearly so in a larger supercell, of 128 atoms whose images lie 17.2 Å apart, and corrected them likewise. That changed their energies by −0.08 eV at −1. HSE06 wasn't run in that cell, and its energies at those charges are given the same changes. Any other charge takes the change of the nearest one that was repeated.", "As the Fermi level rises through the gap, the defect's charge goes from 0 to −1. (0/−1) lies 0.25 eV above the valence-band top and 2.08 eV below the conduction-band bottom. No positive state was found to be stable in the gap.", "Counting from the valence-band top, the study from r²SCAN+rVV10's energies, in the same gap, has (0/−1) shallow, about 0.075 eV from the valence-band top by a hydrogen-like model.", "At a charge of −1, it has 4 Te at 2.81 Å, where Zn had 4 Te at 2.63 Å. At a charge of 0, with one unpaired electron and 41% of the atoms' spin on three Te, it has 4 Te at 2.82 Å, where Zn had 4 Te at 2.63 Å.", "The defect's own relaxation in HSE06 gained 0.01 eV at 0 and 0.00 eV at −1. At a charge of 0 a carrier has a wide orbital, which in so small a cell gains up to 0.09 eV too much by exchange with itself, so it may be bound that much less.", "The following capture's numbers are only for information, and aren't settled, since a carrier has a wide orbital, which so small a cell confines. At a charge of 0 the defect can capture an electron from the conduction-band bottom, which frees 2.08 eV. The atoms then move, by 2.9 amu^½ Å in mass-weighted distance, and give 0.08 eV to phonons, so the emission peaks at 2.00 eV. Of that relaxation, 0.03 eV is the correction for the cell's size, mostly for the ions' polarisation beyond it. The motion and its forces are only those within the cell. They relax too little within the cell for the phonons' energy to be told from noise, but by a classical estimate the band is 0.15 eV wide at half its height at 300 K. As it came, that energy is 18 meV, for a Huang–Rhys factor of 4.5, which is only for information. The two states' parabolas cross 12.3 eV up, which is the classical barrier to capture without light. Any error in HSE06's gap passes into these energies.", "Only the nearest neighbours are listed, so longer bonds may be left out."], "on DD-RSH-CAM": ["Our DFT code then relaxed the perfect cell and two of the defect's structures in DD-RSH-CAM, on the same lattice but without dispersion forces. The perfect cell's atoms hardly moved. The valence-band top is the perfect cell's highest level, moved by DD-RSH-CAM's step from its k-point to the true top, and the gap of 2.8 eV is DD-RSH-CAM's by our DFT code. DD-RSH-CAM's share of exact exchange falls from 100% at short range to 13% at long range, which is the inverse of the crystal's electronic permittivity, and is half way between at 0.4 Å.", "At each structure's end our DFT code searched for a lower electronic state, with the net spin free. The atoms were held in that search, so it can miss a state that is lower only once they have moved. For the states that count it found none more than 0.03 eV lower.", "With r²SCAN+rVV10, VASP also relaxed the states that are stable or nearly so in a larger supercell, of 128 atoms whose images lie 17.2 Å apart, and corrected them likewise. That changed their energies by −0.08 eV at −1. DD-RSH-CAM wasn't run in that cell, and its energies at those charges are given the same changes. Any other charge takes the change of the nearest one that was repeated.", "Its levels in DD-RSH-CAM aren't settled, since at a charge of 0 a carrier has a wide orbital, which in so small a cell gains up to 0.2 eV too much by exchange with itself.", "Counting from the valence-band top, the study from r²SCAN+rVV10's energies, in HSE06's gap of 2.3 eV, has (0/−1) shallow, about 0.075 eV from the valence-band top by a hydrogen-like model.", "These further numbers aren't settled. By DD-RSH-CAM's own states, at 0 and −1, (0/−1) lies 0.39 eV above the valence-band top. The energy of so spread a hole depends on the cell. At its one k-point, the perfect crystal's highest filled level lies 0.11 eV below the valence-band top, and the hole gains up to 0.20 eV by exchange with itself."]}, "run_times": ["HSE06 single point, with a search for lower states, in our DFT code, 2 runs (54 atoms): 101 to 163 s each on 8 vCPUs (AMD EPYC, Intel Xeon).", "HSE06 relaxation, with a search for lower states, in our DFT code (54 atoms): 11 s on one H100.", "HSE06 band edges of the host in our DFT code (2 atoms): 6 s on 16 vCPUs (AMD EPYC).", "HSE06 relaxation, with a search for lower states, in our DFT code, 2 runs (54 atoms): 404 to 1,155 s each on 8 vCPUs (Intel Xeon).", "DD-RSH-CAM single point, with a search for lower states, in our DFT code (54 atoms): 218 s on 8 vCPUs (AMD EPYC).", "DD-RSH-CAM relaxation, with a search for lower states, in our DFT code (54 atoms): 18 s on one H100.", "DD-RSH-CAM band edges of the host in our DFT code (2 atoms): 7 s on 16 vCPUs (AMD EPYC).", "DD-RSH-CAM relaxation, with a search for lower states, in our DFT code, 2 runs (54 atoms): 637 to 1,481 s each on 8 vCPUs (Intel Xeon).", "HSE06 single point of a reference in our DFT code, 2 runs (1 to 2 atoms): 14 to 15 s each on 8 vCPUs (AMD EPYC).", "r²SCAN+rVV10 single point, with a search for lower states, in our DFT code, 2 runs (54 atoms): 34 to 37 s each on 8 vCPUs (AMD EPYC).", "r²SCAN+rVV10 single point of a reference in our DFT code, 2 runs (1 to 2 atoms): 6 to 8 s each on 8 vCPUs (AMD EPYC, Intel Xeon)."]}